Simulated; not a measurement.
{"formula": "Y5SnSe4", "space_group": "I4/m", "property": "plasma frequency and Fermi velocity", "method": {"name": "r²SCAN+rVV10", "program": "The DFT code and BoltzTraP2 26.3.1", "known_error": "In our tests on 28 metals, its plasma frequencies missed the measured ones by 13% in the median and were mostly too high, most of all in the magnets Fe and FeSn, at 1.7 and 2.6 times the measured."}, "notes": ["BoltzTraP2 interpolated the bands from 352 irreducible k-points. The sums over the Fermi surface are at 300 K, without spin–orbit coupling. The plasma frequency is Drude's, unscreened. All electrons are taken to have one mean free path λ, which isn't calculated. Correlations that make electrons heavier are left out."], "values": {"plasma_frequency_eV": 4.43, "rms_fermi_velocity_1e5_m_per_s": 7.13, "resistivity_times_mean_free_path_1e-16_ohm_m2": 18.8, "lowest_plasma_frequency_eV": 4.22, "highest_plasma_frequency_eV": 4.83, "resistivity_times_mean_free_path_along_best_axis_1e-16_ohm_m2": 15.7, "resistivity_times_mean_free_path_along_worst_axis_1e-16_ohm_m2": 20.9}, "structure": {"cell": {"a": 9.241, "c": 5.849}, "sites": [["Y", "2a", 0, 0, 0], ["Y", "8h", 0.1962, 0.3991, 0], ["Sn", "2b", 0, 0, 0.5], ["Se", "8h", 0.1017, 0.6987, 0]], "relaxed_in": "r²SCAN+rVV10", "starting_structure": "a calculated one from the Alexandria database"}, "ground_state": {"method": "r²SCAN+rVV10", "program": "dft", "energy_above_hull_meV_per_atom": 2, "magnetic_order": "none"}, "notes_on_the_results": {"notes": ["The plasma frequency is 4.22 eV in the ab plane and 4.83 along c, with a root mean square of 4.43. On their own k-mesh, these sums have 0.37 states per eV and atom at the Fermi level.", "The resistivity times λ is 20.9 × 10⁻¹⁶ Ω m² in the ab plane and 15.7 along c, with a harmonic mean of 18.8."]}, "run_times": {"this_property": ["r²SCAN+rVV10 single point with band energies, 5 runs (10 atoms, 180 k-points): from 7 s (bands at 50 k-points) to 23 s (bands at 320 k-points) on 16 vCPUs (AMD EPYC), summing to 80 s.", "BoltzTraP2, band interpolation and Boltzmann transport, 3 runs (10 atoms, 5 bands): from 7 s (125 irreducible k-points) to 8 s (352 irreducible k-points) on 4 vCPUs (AMD EPYC), summing to 23 s.", "Together these used 23 vCPU-minutes."]}}